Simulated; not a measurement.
{"formula": "Rb2ZrI4Br2", "space_group": "I4/mmm", "property": "effective masses", "method": {"name": "r²SCAN+rVV10 without spin–orbit coupling or phonons, as the bare bands' conductivity masses, averaged over each edge's carriers at 300 K", "program": "The DFT code and BoltzTraP2 26.3.1", "known_error": "In our tests against HSE06 with spin–orbit coupling, r²SCAN's mean masses were 8% off for the electrons of 12 semiconductors and 13% off for the holes of nine, which were mostly too light."}, "notes": ["A carrier's mass is the harmonic mean over directions.", "The distance to the next band is the least at one k-point, among the states within 0.1 eV of the edge.", "Spin–orbit coupling on its heavy atoms can change the masses markedly.", "Values are capped at 50 mₑ. A heavier mass is only rough, and the interpolation's noise can make it far too light.", "Coordinates of k are in the reciprocal axes of the conventional cell.", "The remaining notes are on the crystal's structure and ground state.", "The gap of a halide in r²SCAN+rVV10 is typically 25 to 35% too narrow, by our tests.", "With spin–orbit coupling a gap in r²SCAN+rVV10 is usually too narrow, so it needn't be nearer the real one than the gap without."], "values": {"electron_mass_mₑ": 1.3, "electron_masses_by_direction_mₑ": {"in the ab plane": 0.85, "along c": "over 50"}, "electron_density_of_states_mass_mₑ": 3.3, "effective_density_of_conduction_states_at_300_K_per_cm3": 1.5e+20, "conduction_bottom_at": "zone-boundary point k = (0, 0, 1)", "distance_to_the_next_conduction_band_eV": 0.16, "hole_mass_mₑ": 0.92, "hole_masses_by_direction_mₑ": {"in the ab plane": 0.62, "along c": 23}, "hole_density_of_states_mass_mₑ": 1.7, "effective_density_of_valence_states_at_300_K_per_cm3": 5.4e+19, "valence_top_at": "Γ", "distance_to_the_next_valence_band_eV": 0.15}, "structure": {"cell": {"a": 8.174, "c": 10.544}, "sites": [["Rb", "4d", 0, 0.5, 0.25], ["Zr", "2a", 0, 0, 0], ["I", "8h", 0.249, 0.249, 0], ["Br", "4e", 0, 0, 0.246]], "relaxed_in": "r²SCAN+rVV10", "starting_structure": "a calculated one, made by putting other elements into a structure from the Materials Project or the Crystallography Open Database and relaxing it with the learned potential PET-OMat"}, "ground_state": {"method": "r²SCAN+rVV10", "program": "dft", "energy_above_hull_meV_per_atom": 8, "magnetic_order": "none"}, "notes_on_the_results": {"notes": ["The conduction band comes within 0.02 eV of its bottom at Γ too.", "Electrons, whose edge lies at the zone-boundary point k = (0, 0, 1): 0.85 mₑ in the ab plane and 490 along c, with a harmonic mean of 1.28. Their band comes within 0.02 eV of that edge at Γ, where the gap counts as direct. Their density-of-states mass, with all bands and valleys, is 3.25 mₑ. At the edge's own wavevector, the next band lies 0.80 eV higher. Among the states within 0.1 eV of the edge, that vertical distance falls to about 0.16 eV.", "The remaining notes are on the crystal's structure and ground state.", "Another structure of this formula, one from Alexandria in space group C2/m, lies 6 meV per atom below the crystal."]}, "run_times": {"this_property": ["r²SCAN+rVV10 single point with band energies, 2 runs (9 atoms, 3×3×3 k-mesh): 6 s (bands at 1 k-point) and 10 s (bands at 22 k-points) on 4 vCPUs (AMD EPYC).", "r²SCAN+rVV10 single point with band energies, 4 runs (9 atoms, 3×3×3 k-mesh): from 8 s (bands at 111 k-points) to 22 s (bands at 320 k-points) on 16 vCPUs (AMD EPYC), summing to 60 s.", "BoltzTraP2, band interpolation and Boltzmann transport (9 atoms, 8 bands, 364 irreducible k-points): 6 s on 4 vCPUs (AMD EPYC).", "Together these used 17 vCPU-minutes."]}}